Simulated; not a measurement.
{"material": "amorphous Hf₈₁Mg₁₉ oxynitride with 39% N", "family": "amorphous high-κ oxides", "design": {"base": "Hf", "second": "Mg", "second_percent": 19, "third": null, "third_percent": 0, "fourth": null, "fourth_percent": 0, "nitrogen": 39}, "nominal_atomic_percent": {"Hf": 32.21, "Mg": 7.56, "N": 23.49, "O": 36.74}, "method": "One cell of this glass, which learned potentials quenched from the melt and DFT then relaxed. One cell's values scatter about the glass's. Springs kept the hot anions from pairing. So fast a quench leaves more disorder than a real glass has, and the composition may really crystallise or unmix. VASP then calculated the cells in r²SCAN+rVV10 at one k-point, without spin. A cell counts as relaxed if no force is over 0.15 eV/Å. A learned potential proposes how the ions follow a strain or a field, and directions in which it slides are pinned. That can leave one cell's modulus a fifth too high. The moduli are Voigt's averages, an upper bound. Neighbours are counted within 1.32 times the cation's usual distance to its three nearest anions, and their means are over the cations. The mean bond length averages each kind of bond's median. The formation energy is from the elements' crystals and molecules, whose runs had their own cutoff and k-meshes, with no correction. The electrons' responses are plain r²SCAN's. The spectrum is of independent electrons on a finer mesh, with the empty bands raised by HSE06's shift. Tauc's line is fitted where α is 30,000 to 200,000 per cm, and no gap is given where it ends well below the cells' lowest transitions. The index is at 633 nm, from ε∞ in a finite field, with that spectrum's dispersion.", "check_against_measurements": {"summary": "Against measurements on dense films and bulk glasses of oxides and oxynitrides, this method's mean error, and its root-mean-square error in a change, were: density 1% low and 5% (45 cases); Young's modulus 18% low and 21% (29 cases); index 1% high and 3% (34 cases); dielectric constant κ 3% low and 37% (76 cases); Tauc gap 13% low and 23% (31 cases, and 1 with no value). Over amorphous materials of all sorts, they were 1% high and 2% for 50 bond lengths, and 1% high and 13% for 53 coordination numbers. No formation energy or thermal conductivity was compared.", "properties": {"density": {"bar": "met", "least_change_taken_as_resolved": "12%"}, "Young's modulus": {"bar": "missed, with an error in a change of 21% (23% among films), against a bar of 11% and 64% for predicting no change", "least_change_taken_as_resolved": "26%"}, "refractive index": {"bar": "missed, with an error in a change of 4.1% among films, against a bar of 3.5% and 19% for predicting no change", "least_change_taken_as_resolved": "7%"}, "dielectric constant κ": {"bar": "missed, with an error in a change of 37% (45% among films), against a bar of 15% and 90% for predicting no change", "least_change_taken_as_resolved": "57%"}, "Tauc gap": {"bar": "missed, with an error in a change of 23%, against a bar of 9% and 39% for predicting no change", "least_change_taken_as_resolved": "26%"}, "mean bond length": {"bar": "missed, with an error in a change of 2.7% among films, against a bar of 2% and 22% for predicting no change", "least_change_taken_as_resolved": "4%"}, "mean coordination number": {"bar": "missed, with an error in a change of 13% (15% among films), against a bar of 10% and 69% for predicting no change", "least_change_taken_as_resolved": "17%"}}}, "atoms_in_the_cell": {"Hf": 32, "Mg": 8, "N": 24, "O": 36}, "density_g_per_cm3": 9.146, "youngs_modulus_gpa": 188.425, "mean_coordination": 5.975, "mean_bond_length_angstrom": 2.137, "formation_energy_ev_per_atom": -2.771, "bulk_modulus_gpa": 143.304, "shear_modulus_gpa": 73.554, "failures": [], "structure_from_the_learned_potential": {"cubic_cell_side_angstrom": 10.755, "positions_angstrom": {"Hf": [[3.354, 10.124, 4.203], [8.774, 6.425, 5.245], [2.917, 7.355, 5.926], [5.984, 5.748, 10.409], [6.299, 8.707, 4.172], [8.64, 7.928, 9.716], [7.222, 0.487, 10.026], [7.564, 3.375, 2.35], [1.894, 2.859, 9.93], [0.084, 9.328, 6.305], [5.15, 5.506, 3.217], [2.705, 5.265, 1.168], [1.663, 9.801, 9.039], [6.861, 0.63, 3.042], [10.57, 5.186, 10.686], [3.655, 2.277, 3.759], [9.647, 2.231, 0.359], [6.152, 6.686, 6.998], [9.722, 2.015, 5.139], [4.251, 8.526, 1.157], [10.365, 1.584, 8.141], [8.111, 6.199, 2.006], [7.149, 3.542, 5.477], [0.313, 6.928, 8.096], [0.601, 7.617, 3.477], [5.278, 3.203, 8.829], [8.613, 4.119, 8.35], [4.163, 4.193, 6.268], [3.288, 6.098, 8.884], [1.567, 0.356, 1.305], [1.032, 4.499, 5.814], [5.314, 8.998, 8.812]], "Mg": [[4.092, 0.384, 10.352], [0.033, 4.562, 2.656], [0.895, 7.883, 0.577], [7.912, 9.574, 6.769], [4.706, 2.942, 0.989], [2.465, 1.512, 6.774], [5.627, 0.748, 6.5], [9.306, 9.942, 1.662]], "N": [[9.146, 4.212, 1.353], [2.576, 9.47, 0.421], [6.828, 7.489, 8.684], [7.661, 4.96, 3.967], [3.821, 6.764, 2.144], [3.945, 4.537, 10.308], [7.287, 7.785, 5.678], [2.412, 0.806, 3.06], [10.556, 3.51, 9.264], [8.823, 2.876, 6.658], [6.244, 4.758, 1.547], [3.869, 0.885, 5.392], [5.732, 2.824, 6.895], [1.673, 8.269, 7.382], [8.682, 1.689, 9.303], [6.959, 4.245, 9.47], [7.922, 2.113, 4.073], [6.56, 10.451, 8.112], [1.113, 3.783, 0.874], [7.788, 1.527, 1.272], [9.563, 8.386, 7.574], [0.857, 1.003, 9.841], [2.375, 5.498, 7.103], [1.512, 6.212, 9.923]], "O": [[4.639, 5.985, 5.37], [3.636, 4.013, 2.453], [1.015, 6.251, 1.891], [1.636, 6.222, 4.647], [7.621, 5.243, 6.727], [9.716, 6.331, 3.355], [5.323, 1.874, 2.573], [5.512, 9.779, 10.713], [8.458, 9.711, 10.609], [7.756, 9.591, 2.837], [0.694, 2.541, 6.588], [1.774, 8.901, 4.758], [0.161, 8.543, 9.684], [5.214, 3.709, 4.496], [5.5, 1.752, 10.202], [10.283, 5.709, 6.505], [4.47, 7.341, 10.171], [9.63, 6.985, 0.666], [1.091, 0.128, 7.378], [3.609, 10.234, 8.662], [9.985, 8.206, 4.831], [2.672, 3.427, 5.16], [4.964, 5.163, 7.964], [3.022, 1.724, 0.484], [3.194, 2.764, 8.195], [6.473, 7.117, 2.955], [7.221, 7.106, 0.423], [6.595, 10.565, 5.008], [10.399, 0.87, 1.642], [4.885, 9.74, 2.783], [0.371, 9.084, 2.095], [4.3, 7.596, 7.56], [4.421, 8.545, 5.076], [10.737, 3.586, 4.27], [9.581, 0.209, 6.151], [9.406, 5.943, 9.082]]}}, "structure_relaxed_by_dft": {"cubic_cell_side_angstrom": 10.737, "positions_angstrom": {"Hf": [[3.346, 10.11, 4.182], [8.746, 6.411, 5.235], [2.919, 7.331, 5.89], [5.973, 5.755, 10.372], [6.294, 8.687, 4.168], [8.644, 7.924, 9.677], [7.232, 0.485, 10.008], [7.534, 3.352, 2.306], [1.916, 2.882, 9.917], [0.087, 9.3, 6.3], [5.162, 5.479, 3.239], [2.701, 5.293, 1.182], [1.677, 9.774, 9.028], [6.841, 0.613, 3.029], [10.539, 5.189, 10.674], [3.638, 2.309, 3.731], [9.678, 2.223, 0.353], [6.133, 6.652, 6.99], [9.706, 1.998, 5.105], [4.289, 8.507, 1.172], [10.353, 1.58, 8.111], [8.086, 6.193, 1.995], [7.134, 3.524, 5.46], [0.337, 6.879, 8.082], [0.588, 7.597, 3.469], [5.29, 3.179, 8.822], [8.606, 4.113, 8.318], [4.127, 4.155, 6.295], [3.278, 6.097, 8.873], [1.543, 0.343, 1.316], [1.002, 4.476, 5.804], [5.311, 8.98, 8.796]], "Mg": [[4.102, 0.361, 10.392], [0.029, 4.554, 2.644], [0.878, 7.868, 0.574], [7.91, 9.595, 6.704], [4.676, 2.958, 0.979], [2.449, 1.492, 6.753], [5.621, 0.734, 6.49], [9.284, 9.93, 1.662]], "N": [[9.132, 4.208, 1.34], [2.608, 9.454, 0.44], [6.794, 7.454, 8.691], [7.576, 4.974, 3.943], [3.82, 6.767, 2.184], [3.907, 4.501, 10.29], [7.264, 7.764, 5.684], [2.401, 0.809, 3.06], [10.576, 3.528, 9.216], [8.821, 2.871, 6.631], [6.213, 4.758, 1.528], [3.861, 0.892, 5.364], [5.722, 2.805, 6.885], [1.68, 8.251, 7.376], [8.673, 1.726, 9.292], [6.952, 4.242, 9.448], [7.909, 2.119, 4.056], [6.571, 10.421, 8.099], [1.123, 3.769, 0.886], [7.795, 1.499, 1.27], [9.541, 8.368, 7.555], [0.826, 1.012, 9.852], [2.333, 5.493, 7.107], [1.51, 6.215, 9.928]], "O": [[4.615, 5.962, 5.39], [3.636, 4.033, 2.457], [0.996, 6.249, 1.888], [1.615, 6.202, 4.633], [7.599, 5.225, 6.701], [9.683, 6.312, 3.345], [5.322, 1.905, 2.558], [5.542, 9.751, 10.7], [8.466, 9.7, 10.589], [7.754, 9.565, 2.836], [0.693, 2.512, 6.547], [1.775, 8.873, 4.752], [0.164, 8.528, 9.657], [5.194, 3.691, 4.516], [5.502, 1.736, 10.197], [10.24, 5.681, 6.506], [4.446, 7.327, 10.166], [9.613, 6.989, 0.659], [1.081, 0.123, 7.391], [3.614, 10.234, 8.671], [9.963, 8.171, 4.83], [2.654, 3.451, 5.127], [4.941, 5.141, 7.973], [3.022, 1.722, 0.478], [3.195, 2.789, 8.136], [6.444, 7.121, 2.931], [7.21, 7.095, 0.417], [6.625, 10.539, 5.024], [10.377, 0.88, 1.689], [4.914, 9.772, 2.782], [0.377, 9.087, 2.088], [4.29, 7.59, 7.544], [4.411, 8.527, 5.046], [10.692, 3.585, 4.253], [9.582, 0.205, 6.136], [9.391, 5.946, 9.067]]}}, "run_times": ["melt and quench on the learned potential PET-MAD-S 1.6 (with VASP's single points, to correct its pressure), 6 runs (100 to 103 atoms): 3,962 to 7,340 s each on 4 vCPUs (Intel Xeon).", "r²SCAN+rVV10 relaxation in VASP, 6 runs (100 to 103 atoms): 285 to 1,049 s each on 16 vCPUs (AMD EPYC, Intel Xeon).", "r²SCAN response to a field in VASP, 4 runs (101 to 103 atoms): 1,075 to 1,801 s each on 16 vCPUs (AMD EPYC, Intel Xeon).", "r²SCAN+rVV10 force constants in VASP, 4 runs (101 to 103 atoms): 557 to 1,037 s each on 16 vCPUs (AMD EPYC).", "r²SCAN+rVV10 elastic constants in VASP, 6 runs (100 to 103 atoms): 835 to 1,516 s each on 16 vCPUs (AMD EPYC, Intel Xeon).", "HSE06 levels in VASP, 4 runs (101 to 103 atoms): 143 to 312 s each on 16 vCPUs (AMD EPYC, Intel Xeon).", "r²SCAN optical spectrum in VASP, 4 runs (101 to 103 atoms): 625 to 980 s each on 16 vCPUs (AMD EPYC)."]}